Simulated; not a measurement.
{"formula": "YScTeO6", "space_group": "P-31c", "property": "lattice thermal conductivity", "of": {"temperature_K": 300}, "method": {"name": "the phonons' Boltzmann equation with three-phonon, four-phonon and isotope scattering, and wave-like tunnelling between branches, on forces from r²SCAN", "program": "The DFT code, phono3py 4.13 and FourPhonon 1.3, with our own scripts for the force constants", "known_error": "In our test of r²SCAN near 300 K on 44 crystals that are bonded in three dimensions, it lay typically 13% above single crystals' measured values and 50% above polycrystals', and one in ten was off by a factor of 2."}, "notes": ["The crystal is taken as perfectly ordered, and any mixing of its elements on one kind of site, as in a solid solution, would usually lower the conductivity, and greatly if their masses differ widely.", "The conductivity is a mean over directions, for the perfect lattice as it is at 0 K, whether or not that survives to this temperature.", "The force constants were fitted to the forces in 78 randomly displaced supercells, with Born charges found by perturbation theory with r²SCAN.", "The strongest bonds set the cubic forces' share, which says little of a loosely held atom.", "The carriers' medians are weighted by the heat that each mode carries, and that of the free path needn't be the product of the other two. These medians follow whichever modes still carry the heat, so more scattering can raise them.", "Branches are counted from the lowest at each wavevector.", "The phonons' mesh has 405 wavevectors, and a listed mode's share of the heat is that of all its equivalent wavevectors together. The modes nearest Γ also stand for the longer waves that the mesh misses, so their shares, and those of the lowest frequencies, depend on the mesh.", "Tunnelling between branches is in the conductivity, and is left out of the shares of the heat and of the medians.", "Wavevectors q are in the reciprocal axes of the conventional cell.", "The values leave out spin–orbit coupling.", "The remaining notes are on the crystal's structure and ground state.", "The gap in r²SCAN is typically 20 to 30% too narrow, by our tests."], "structure": {"cell": {"a": 5.288, "c": 9.586}, "sites": [["Y", "2b", 0, 0, 0], ["Sc", "2c", "1/3", "2/3", 0.25], ["Te", "2d", "2/3", "1/3", 0.25], ["O", "12i", 0.0255, 0.3697, 0.6379]], "relaxed_in": "r²SCAN", "starting_structure": "a calculated one from the Alexandria database"}, "values": {"conductivity_W_per_m_K": 9.6, "conductivity_by_axis_W_per_m_K": {"a": 10, "b": 10, "c": 7.8}, "isotopically_pure_conductivity_W_per_m_K": 9.6, "conductivity_in_100_nm_grains_W_per_m_K": 5.8, "conductivity_by_axis_within_one_100_nm_grain_W_per_m_K": {"a": 6.1, "b": 6.1, "c": 5.1}, "frequency_below_which_heat_is_carried_in_100_nm_grains_cm-1": {"50%": 88, "90%": 228}, "percent_of_heat_by_the_lowest_three_branches_in_100_nm_grains": 60, "lattice_thermal_diffusivity_mm2_per_s": 4.0, "isochoric_heat_capacity_MJ_per_m3_K": 2.39, "heat_carriers": {"median_free_path_nm": 55, "median_speed_km_per_s": 3.3, "median_lifetime_ps": 14, "percent_of_heat_capacity_that_carries_half_the_heat": 0.94}, "frequency_below_which_heat_is_carried_cm-1": {"50%": 72, "90%": 166}, "percent_of_heat_by_frequency_cm-1": {"0 to 50": 21, "50 to 75": 35, "75 to 100": 18, "100 to 125": 10, "125 to 150": 3, "150 to 175": 2, "175 to 200": 2, "200 to 225": 1, "225 to 250": 2, "over 250": 5}, "percent_of_heat_by_branch": {"1": 29, "2": 20, "3": 24, "4": 6, "5": 6, "6": 2, "7 to 54": 13}, "modes_that_carry_the_most_heat": [{"branch": 3, "at": "q = (1/9, 0, 0)", "equivalent_wavevectors": 6, "frequency_cm-1": 59, "speed_km_per_s": 7.1, "lifetime_ps": 37, "percent_of_heat": 9.8}, {"branch": 1, "at": "q = (1/9, 0, 1/5)", "equivalent_wavevectors": 12, "frequency_cm-1": 35, "speed_km_per_s": 3.4, "lifetime_ps": 62, "percent_of_heat": 6.2}, {"branch": 3, "at": "q = (1/9, 0, 1/5)", "equivalent_wavevectors": 12, "frequency_cm-1": 73, "speed_km_per_s": 6.4, "lifetime_ps": 14, "percent_of_heat": 5.0}, {"branch": 1, "at": "q = (1/9, 0, 0)", "equivalent_wavevectors": 6, "frequency_cm-1": 28, "speed_km_per_s": 3.4, "lifetime_ps": 83, "percent_of_heat": 5.0}, {"branch": 2, "at": "q = (1/9, 0, 1/5)", "equivalent_wavevectors": 12, "frequency_cm-1": 41, "speed_km_per_s": 4.0, "lifetime_ps": 28, "percent_of_heat": 3.9}, {"branch": 3, "at": "q = (0, 0, 1/5)", "equivalent_wavevectors": 2, "frequency_cm-1": 40, "speed_km_per_s": 5.6, "lifetime_ps": 49, "percent_of_heat": 2.5}, {"branch": 1, "at": "q = (1/9, 0, 2/5)", "equivalent_wavevectors": 12, "frequency_cm-1": 51, "speed_km_per_s": 3.1, "lifetime_ps": 35, "percent_of_heat": 2.3}, {"branch": 2, "at": "q = (1/9, 0, 0)", "equivalent_wavevectors": 6, "frequency_cm-1": 35, "speed_km_per_s": 4.3, "lifetime_ps": 22, "percent_of_heat": 2.1}], "heat_capacity_weighted_anharmonic_linewidth_percent_of_frequency": 1.2, "cubic_forces_at_classical_thermal_displacements_percent_of_harmonic": 13, "four_phonon_percent_of_heat_carrying_phonons_scattering": 3, "tunnelling_percent_of_conductivity": 4}, "ground_state": {"method": "r²SCAN", "program": "dft", "energy_above_hull_meV_per_atom": 33, "magnetic_order": "none"}, "notes_on_the_results": {"notes": ["The conductivity would be 3% higher without four-phonon scattering, and 1% higher in the relaxation-time approximation.", "Our own correction for the longest sound waves, which phono3py's mesh samples poorly, gives 15% of the conductivity.", "The grains' walls are taken to scatter every phonon. The conductivity in grains includes 0.34 W/(m K) of tunnelling, which was calculated again with the walls' scattering added to the modes' widths. The values by axis within one grain include tunnelling.", "Tunnelling isn't calculated again for the mean values without four-phonon scattering and with one isotope of each element, but is held at 0.34 W/(m K).", "By the fitted force constants, the lowest optical mode at Γ is 112 cm⁻¹, moving the atoms mostly perpendicular to c, with 50% of its kinetic energy on Te, 33% on O and 17% on Sc; and the lowest mode of the waves that double the cell, at M, is 57 cm⁻¹, with 49% of its kinetic energy on Y, 22% on Sc, 15% on O and 15% on Te. A mode can be low because its atoms are heavy, so these shares needn't show which atom is held most loosely.", "A separate calculation of its harmonic spectrum, by frozen waves, found no imaginary mode at its own wavevectors."]}, "run_times": {"this_property": ["Drawing of randomly displaced supercells: 2 s on 4 vCPUs (AMD EPYC).", "r²SCAN single point, 76 runs: from 7 s (72 atoms, 6 k-points) to 26 s (90 atoms, 2×2×2 k-mesh) on 16 vCPUs, summing to 15 min.", "r²SCAN single point, 6 runs (54 atoms, 6 k-points): 19 to 20 s each on 4 vCPUs (AMD EPYC), summing to 2.0 min.", "r²SCAN DFPT permittivity and Born charges with their ground state (18 atoms, 48 k-points, further k-points of its own for the field's response): 16 s on 16 vCPUs (AMD EPYC).", "phono3py and FourPhonon, phonon Boltzmann transport with three-phonon scattering and randomly sampled four-phonon processes, after a fit of force constants to given forces (18 atoms, 405 three-phonon q-points): 3.5 min on 16 vCPUs (AMD EPYC).", "Together these used 5.2 vCPU-hours."]}}